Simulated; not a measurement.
{"formula": "Rb6Te2O9", "space_group": "C2/c", "property": "infrared spectrum", "method": {"name": "r²SCAN, from the harmonic vibrations at Γ and the Born charges", "program": "dft", "known_error": "In our tests of r²SCAN on 200 measured infrared and Raman lines of 41 crystals, half of the frequencies were within 1.6% and nine in ten within 7%, soft ones worst, but no intensity was compared with a measurement."}, "notes": ["By symmetry, the optical modes are 24Ag + 27Bg, seen in Raman spectra alone; and 23Au + 25Bu, seen in infrared spectra alone.", "Only a few kinds of bond are examined in naming a mode's motion, so it may also stretch others.", "The lines are at their harmonic, transverse frequencies. Stability away from Γ wasn't calculated. Intensities are areas, averaged over directions and for a mole of the formula as it's written. A relative one has the largest as 100, and is null where symmetry forbids the line. Brackets give the direction of the field that is absorbed. Only the main shares of the kinetic energy are given.", "The values leave out spin–orbit coupling.", "The remaining notes are on the crystal's structure and ground state.", "The gap in r²SCAN is typically 20 to 30% too narrow, by our tests."], "values": {"infrared_active_lines": 48, "strongest_line_cm-1": 605, "its_intensity_km_per_mol": 631, "total_intensity_km_per_mol": 5151, "highest_polar_longitudinal_frequency_cm-1": 810, "lines": [{"frequency_cm-1": 38, "symmetry": "Bg", "relative_intensity": null, "raman_active": true, "kinetic_energy": "O 62%, Rb 31%", "motion": "turns TeO₄ groups"}, {"frequency_cm-1": 42, "symmetry": "Bg", "relative_intensity": null, "raman_active": true, "kinetic_energy": "Te 47%, O 29%, Rb 24%", "motion": "shifts TeO₄ groups"}, {"frequency_cm-1": 46, "symmetry": "Bu (⊥ b)", "relative_intensity": 3, "raman_active": false, "kinetic_energy": "Rb 37%, O 33%, Te 30%"}, {"frequency_cm-1": 46, "symmetry": "Bu (⊥ b)", "relative_intensity": 0, "raman_active": false, "kinetic_energy": "O 67%, Rb 24%", "motion": "turns TeO₄ groups"}, {"frequency_cm-1": 47, "symmetry": "Au (∥ b)", "relative_intensity": 0, "raman_active": false, "kinetic_energy": "Rb 71%, O 26%"}, {"frequency_cm-1": 52, "symmetry": "Ag", "relative_intensity": null, "raman_active": true, "kinetic_energy": "Rb 70%, Te 17%"}, {"frequency_cm-1": 54, "symmetry": "Ag", "relative_intensity": null, "raman_active": true, "kinetic_energy": "Rb 86%"}, {"frequency_cm-1": 55, "symmetry": "Bg", "relative_intensity": null, "raman_active": true, "kinetic_energy": "Rb 58%, O 25%, Te 17%"}, {"frequency_cm-1": 55, "symmetry": "Au (∥ b)", "relative_intensity": 0, "raman_active": false, "kinetic_energy": "Rb 86%"}, {"frequency_cm-1": 57, "symmetry": "Bu (⊥ b)", "relative_intensity": 4, "raman_active": false, "kinetic_energy": "Rb 63%, O 25%"}, {"frequency_cm-1": 60, "symmetry": "Bg", "relative_intensity": null, "raman_active": true, "kinetic_energy": "Rb 76%, O 22%"}, {"frequency_cm-1": 62, "symmetry": "Ag", "relative_intensity": null, "raman_active": true, "kinetic_energy": "Rb 95%"}, {"frequency_cm-1": 62, "symmetry": "Bu (⊥ b)", "relative_intensity": 2, "raman_active": false, "kinetic_energy": "Rb 78%, O 17%"}, {"frequency_cm-1": 64, "symmetry": "Bg", "relative_intensity": null, "raman_active": true, "kinetic_energy": "Rb 67%, Te 18%, O 16%"}, {"frequency_cm-1": 66, "symmetry": "Au (∥ b)", "relative_intensity": 0, "raman_active": false, "kinetic_energy": "Rb 72%, Te 18%"}, {"frequency_cm-1": 67, "symmetry": "Ag", "relative_intensity": null, "raman_active": true, "kinetic_energy": "Rb 68%, Te 22%"}, {"frequency_cm-1": 67, "symmetry": "Bu (⊥ b)", "relative_intensity": 1, "raman_active": false, "kinetic_energy": "Rb 58%, O 24%, Te 18%"}, {"frequency_cm-1": 69, "symmetry": "Bg", "relative_intensity": null, "raman_active": true, "kinetic_energy": "Rb 70%, Te 18%"}, {"frequency_cm-1": 71, "symmetry": "Bg", "relative_intensity": null, "raman_active": true, "kinetic_energy": "Rb 60%, Te 23%, O 17%"}, {"frequency_cm-1": 73, "symmetry": "Au (∥ b)", "relative_intensity": 1, "raman_active": false, "kinetic_energy": "Rb 76%"}, {"frequency_cm-1": 74, "symmetry": "Ag", "relative_intensity": null, "raman_active": true, "kinetic_energy": "Rb 66%, Te 23%"}, {"frequency_cm-1": 74, "symmetry": "Bu (⊥ b)", "relative_intensity": 3, "raman_active": false, "kinetic_energy": "Rb 89%"}, {"frequency_cm-1": 78, "symmetry": "Bu (⊥ b)", "relative_intensity": 4, "raman_active": false, "kinetic_energy": "Rb 58%, O 22%, Te 20%"}, {"frequency_cm-1": 78, "symmetry": "Bg", "relative_intensity": null, "raman_active": true, "kinetic_energy": "Rb 85%"}, {"frequency_cm-1": 79, "symmetry": "Bu (⊥ b)", "relative_intensity": 2, "raman_active": false, "kinetic_energy": "Rb 73%"}, {"frequency_cm-1": 79, "symmetry": "Au (∥ b)", "relative_intensity": 0, "raman_active": false, "kinetic_energy": "Rb 82%, O 16%"}, {"frequency_cm-1": 80, "symmetry": "Bg", "relative_intensity": null, "raman_active": true, "kinetic_energy": "Rb 62%, O 23%"}, {"frequency_cm-1": 82, "symmetry": "Au (∥ b)", "relative_intensity": 3, "raman_active": false, "kinetic_energy": "Rb 83%"}, {"frequency_cm-1": 83, "symmetry": "Bg", "relative_intensity": null, "raman_active": true, "kinetic_energy": "Rb 84%"}, {"frequency_cm-1": 85, "symmetry": "Ag", "relative_intensity": null, "raman_active": true, "kinetic_energy": "Rb 90%"}, {"frequency_cm-1": 90, "symmetry": "Bu (⊥ b)", "relative_intensity": 2, "raman_active": false, "kinetic_energy": "Rb 81%, O 16%"}, {"frequency_cm-1": 92, "symmetry": "Au (∥ b)", "relative_intensity": 1, "raman_active": false, "kinetic_energy": "Rb 60%, O 25%, Te 15%"}, {"frequency_cm-1": 93, "symmetry": "Ag", "relative_intensity": null, "raman_active": true, "kinetic_energy": "Rb 58%, O 40%"}, {"frequency_cm-1": 94, "symmetry": "Bg", "relative_intensity": null, "raman_active": true, "kinetic_energy": "Rb 64%, O 22%"}, {"frequency_cm-1": 95, "symmetry": "Ag", "relative_intensity": null, "raman_active": true, "kinetic_energy": "Rb 79%, O 17%"}, {"frequency_cm-1": 99, "symmetry": "Ag", "relative_intensity": null, "raman_active": true, "kinetic_energy": "O 44%, Rb 41%"}, {"frequency_cm-1": 100, "symmetry": "Au (∥ b)", "relative_intensity": 6, "raman_active": false, "kinetic_energy": "Rb 74%"}, {"frequency_cm-1": 105, "symmetry": "Bu (⊥ b)", "relative_intensity": 5, "raman_active": false, "kinetic_energy": "O 50%, Rb 37%"}, {"frequency_cm-1": 106, "symmetry": "Bg", "relative_intensity": null, "raman_active": true, "kinetic_energy": "O 51%, Rb 44%"}, {"frequency_cm-1": 106, "symmetry": "Au (∥ b)", "relative_intensity": 0, "raman_active": false, "kinetic_energy": "Rb 90%"}, {"frequency_cm-1": 108, "symmetry": "Bg", "relative_intensity": null, "raman_active": true, "kinetic_energy": "O 41%, Rb 33%, Te 26%"}, {"frequency_cm-1": 108, "symmetry": "Bu (⊥ b)", "relative_intensity": 1, "raman_active": false, "kinetic_energy": "Rb 53%, O 35%"}, {"frequency_cm-1": 110, "symmetry": "Ag", "relative_intensity": null, "raman_active": true, "kinetic_energy": "Rb 85%"}, {"frequency_cm-1": 115, "symmetry": "Ag", "relative_intensity": null, "raman_active": true, "kinetic_energy": "Rb 98%"}, {"frequency_cm-1": 117, "symmetry": "Bg", "relative_intensity": null, "raman_active": true, "kinetic_energy": "O 58%, Rb 32%"}, {"frequency_cm-1": 117, "symmetry": "Au (∥ b)", "relative_intensity": 10, "raman_active": false, "kinetic_energy": "Rb 70%, O 19%"}, {"frequency_cm-1": 117, "symmetry": "Bu (⊥ b)", "relative_intensity": 31, "raman_active": false, "kinetic_energy": "Rb 40%, Te 33%, O 27%"}, {"frequency_cm-1": 119, "symmetry": "Bu (⊥ b)", "relative_intensity": 2, "raman_active": false, "kinetic_energy": "O 59%, Rb 39%"}, {"frequency_cm-1": 124, "symmetry": "Bg", "relative_intensity": null, "raman_active": true, "kinetic_energy": "Rb 54%, O 25%, Te 21%"}, {"frequency_cm-1": 130, "symmetry": "Ag", "relative_intensity": null, "raman_active": true, "kinetic_energy": "Rb 56%, Te 24%, O 20%"}, {"frequency_cm-1": 138, "symmetry": "Au (∥ b)", "relative_intensity": 16, "raman_active": false, "kinetic_energy": "Rb 67%, Te 20%"}, {"frequency_cm-1": 142, "symmetry": "Bg", "relative_intensity": null, "raman_active": true, "kinetic_energy": "O 37%, Rb 34%, Te 29%"}, {"frequency_cm-1": 154, "symmetry": "Bu (⊥ b)", "relative_intensity": 19, "raman_active": false, "kinetic_energy": "Rb 44%, O 30%, Te 26%"}, {"frequency_cm-1": 157, "symmetry": "Ag", "relative_intensity": null, "raman_active": true, "kinetic_energy": "O 95%", "motion": "turns TeO₅ groups"}, {"frequency_cm-1": 163, "symmetry": "Au (∥ b)", "relative_intensity": 0, "raman_active": false, "kinetic_energy": "O 90%", "motion": "turns TeO₅ groups"}, {"frequency_cm-1": 168, "symmetry": "Bg", "relative_intensity": null, "raman_active": true, "kinetic_energy": "O 89%", "motion": "bends TeO₅ groups"}, {"frequency_cm-1": 169, "symmetry": "Bu (⊥ b)", "relative_intensity": 0, "raman_active": false, "kinetic_energy": "O 89%", "motion": "bends TeO₅ groups"}, {"frequency_cm-1": 187, "symmetry": "Bg", "relative_intensity": null, "raman_active": true, "kinetic_energy": "O 83%", "motion": "turns TeO₅ groups"}, {"frequency_cm-1": 188, "symmetry": "Bu (⊥ b)", "relative_intensity": 0, "raman_active": false, "kinetic_energy": "O 92%", "motion": "turns TeO₅ groups"}, {"frequency_cm-1": 216, "symmetry": "Ag", "relative_intensity": null, "raman_active": true, "kinetic_energy": "O 96%", "motion": "bends TeO₅ groups"}, {"frequency_cm-1": 224, "symmetry": "Au (∥ b)", "relative_intensity": 0, "raman_active": false, "kinetic_energy": "O 98%", "motion": "bends TeO₅ groups"}, {"frequency_cm-1": 248, "symmetry": "Au (∥ b)", "relative_intensity": 0, "raman_active": false, "kinetic_energy": "O 99%", "motion": "bends TeO₄ groups"}, {"frequency_cm-1": 249, "symmetry": "Ag", "relative_intensity": null, "raman_active": true, "kinetic_energy": "O 99%", "motion": "bends TeO₄ groups"}, {"frequency_cm-1": 261, "symmetry": "Ag", "relative_intensity": null, "raman_active": true, "kinetic_energy": "O 99%", "motion": "bends TeO₄ groups"}, {"frequency_cm-1": 268, "symmetry": "Au (∥ b)", "relative_intensity": 0, "raman_active": false, "kinetic_energy": "O 100%", "motion": "bends TeO₄ groups"}, {"frequency_cm-1": 292, "symmetry": "Bu (⊥ b)", "relative_intensity": 29, "raman_active": false, "kinetic_energy": "O 79%, Te 20%", "motion": "bends TeO₄ groups"}, {"frequency_cm-1": 296, "symmetry": "Bg", "relative_intensity": null, "raman_active": true, "kinetic_energy": "O 80%, Te 19%", "motion": "bends TeO₄ groups"}, {"frequency_cm-1": 298, "symmetry": "Bu (⊥ b)", "relative_intensity": 39, "raman_active": false, "kinetic_energy": "O 81%, Te 19%", "motion": "bends TeO₄ groups"}, {"frequency_cm-1": 299, "symmetry": "Ag", "relative_intensity": null, "raman_active": true, "kinetic_energy": "O 82%, Te 17%", "motion": "bends TeO₄ groups"}, {"frequency_cm-1": 299, "symmetry": "Au (∥ b)", "relative_intensity": 33, "raman_active": false, "kinetic_energy": "O 82%, Te 18%", "motion": "bends TeO₄ groups"}, {"frequency_cm-1": 305, "symmetry": "Bg", "relative_intensity": null, "raman_active": true, "kinetic_energy": "O 83%, Te 17%", "motion": "bends TeO₄ groups"}, {"frequency_cm-1": 360, "symmetry": "Bg", "relative_intensity": null, "raman_active": true, "kinetic_energy": "O 80%, Te 19%", "motion": "bends TeO₅ groups"}, {"frequency_cm-1": 361, "symmetry": "Bu (⊥ b)", "relative_intensity": 33, "raman_active": false, "kinetic_energy": "O 80%, Te 19%", "motion": "bends TeO₅ groups"}, {"frequency_cm-1": 371, "symmetry": "Ag", "relative_intensity": null, "raman_active": true, "kinetic_energy": "O 84%, Te 15%", "motion": "bends TeO₅ groups"}, {"frequency_cm-1": 373, "symmetry": "Au (∥ b)", "relative_intensity": 38, "raman_active": false, "kinetic_energy": "O 81%, Te 18%", "motion": "bends TeO₅ groups"}, {"frequency_cm-1": 389, "symmetry": "Bu (⊥ b)", "relative_intensity": 78, "raman_active": false, "kinetic_energy": "O 78%, Te 22%", "motion": "bends TeO₅ groups"}, {"frequency_cm-1": 398, "symmetry": "Au (∥ b)", "relative_intensity": 0, "raman_active": false, "kinetic_energy": "O 99%", "motion": "bends TeO₅ groups"}, {"frequency_cm-1": 406, "symmetry": "Ag", "relative_intensity": null, "raman_active": true, "kinetic_energy": "O 97%", "motion": "bends TeO₅ groups"}, {"frequency_cm-1": 418, "symmetry": "Bg", "relative_intensity": null, "raman_active": true, "kinetic_energy": "O 88%", "motion": "bends TeO₅ groups"}, {"frequency_cm-1": 429, "symmetry": "Bu (⊥ b)", "relative_intensity": 4, "raman_active": false, "kinetic_energy": "O 99%", "motion": "bends TeO₅ groups"}, {"frequency_cm-1": 433, "symmetry": "Bg", "relative_intensity": null, "raman_active": true, "kinetic_energy": "O 95%", "motion": "bends TeO₅ groups"}, {"frequency_cm-1": 565, "symmetry": "Ag", "relative_intensity": null, "raman_active": true, "kinetic_energy": "O 100%", "motion": "stretches Te–O antisymmetrically"}, {"frequency_cm-1": 591, "symmetry": "Au (∥ b)", "relative_intensity": 0, "raman_active": false, "kinetic_energy": "O 100%", "motion": "stretches Te–O antisymmetrically"}, {"frequency_cm-1": 605, "symmetry": "Bu (⊥ b)", "relative_intensity": 100, "raman_active": false, "kinetic_energy": "O 87%", "motion": "stretches Te–O antisymmetrically"}, {"frequency_cm-1": 612, "symmetry": "Bg", "relative_intensity": null, "raman_active": true, "kinetic_energy": "O 85%", "motion": "stretches Te–O antisymmetrically"}, {"frequency_cm-1": 672, "symmetry": "Ag", "relative_intensity": null, "raman_active": true, "kinetic_energy": "O 87%", "motion": "stretches Te–O antisymmetrically"}, {"frequency_cm-1": 673, "symmetry": "Au (∥ b)", "relative_intensity": 77, "raman_active": false, "kinetic_energy": "O 87%", "motion": "stretches Te–O antisymmetrically"}, {"frequency_cm-1": 688, "symmetry": "Bu (⊥ b)", "relative_intensity": 77, "raman_active": false, "kinetic_energy": "O 86%", "motion": "stretches Te–O antisymmetrically"}, {"frequency_cm-1": 690, "symmetry": "Bg", "relative_intensity": null, "raman_active": true, "kinetic_energy": "O 86%", "motion": "stretches Te–O antisymmetrically"}, {"frequency_cm-1": 698, "symmetry": "Ag", "relative_intensity": null, "raman_active": true, "kinetic_energy": "O 97%", "motion": "stretches Te–O"}, {"frequency_cm-1": 698, "symmetry": "Au (∥ b)", "relative_intensity": 18, "raman_active": false, "kinetic_energy": "O 97%", "motion": "stretches Te–O"}, {"frequency_cm-1": 779, "symmetry": "Ag", "relative_intensity": null, "raman_active": true, "kinetic_energy": "O 100%", "motion": "stretches Te–O symmetrically"}, {"frequency_cm-1": 779, "symmetry": "Au (∥ b)", "relative_intensity": 0, "raman_active": false, "kinetic_energy": "O 100%", "motion": "stretches Te–O symmetrically"}, {"frequency_cm-1": 791, "symmetry": "Bu (⊥ b)", "relative_intensity": 54, "raman_active": false, "kinetic_energy": "O 85%", "motion": "stretches Te–O antisymmetrically"}, {"frequency_cm-1": 794, "symmetry": "Bu (⊥ b)", "relative_intensity": 60, "raman_active": false, "kinetic_energy": "O 85%", "motion": "stretches Te–O antisymmetrically"}, {"frequency_cm-1": 795, "symmetry": "Au (∥ b)", "relative_intensity": 53, "raman_active": false, "kinetic_energy": "O 85%", "motion": "stretches Te–O antisymmetrically"}, {"frequency_cm-1": 797, "symmetry": "Bg", "relative_intensity": null, "raman_active": true, "kinetic_energy": "O 85%", "motion": "stretches Te–O antisymmetrically"}, {"frequency_cm-1": 799, "symmetry": "Ag", "relative_intensity": null, "raman_active": true, "kinetic_energy": "O 85%", "motion": "stretches Te–O antisymmetrically"}, {"frequency_cm-1": 807, "symmetry": "Bg", "relative_intensity": null, "raman_active": true, "kinetic_energy": "O 85%", "motion": "stretches Te–O antisymmetrically"}]}, "structure": {"cell": {"a": 12.056, "b": 12.694, "c": 11.035, "beta": 123.1}, "sites": [["Rb", "8f", 0.1275, 0.1502, 0.4752], ["Rb", "8f", 0.132, 0.3975, 0.0291], ["Rb", "8f", 0.2201, 0.3614, 0.7619], ["Te", "4e", 0, 0.3759, 0.25], ["Te", "4e", 0, 0.8965, 0.25], ["O", "4e", 0, 0.5247, 0.25], ["O", "8f", 0.0998, 0.3786, 0.4584], ["O", "8f", 0.1024, 0.0191, 0.7154], ["O", "8f", 0.1059, 0.1858, 0.9078], ["O", "8f", 0.132, 0.2926, 0.256]], "relaxed_in": "r²SCAN", "starting_structure": "a calculated one from the Materials Project"}, "ground_state": {"method": "r²SCAN", "program": "dft", "energy_above_hull_meV_per_atom": 0, "magnetic_order": "none"}, "notes_on_the_results": {"notes": ["The Born charges, as means over directions and each element's atoms, are 1.23 for Rb, 3.31 for Te and −1.56 for O. A line's dipole needn't follow from the mean Born charges, since their principal values run from 2.88 to 4.43 for Te and from −2.36 to −1.09 for O."]}, "run_times": {"this_property": ["r²SCAN DFPT Γ-point phonons, permittivity and Born charges with their ground state (34 atoms, 3×3×3 k-mesh, further k-points of its own for the field's response): 2.3 min on 16 vCPUs (AMD EPYC)."]}}